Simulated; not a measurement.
{"formula": "Mn2AgAu9", "space_group": "P4/mmm", "property": "altermagnetism and spin splitting", "method": {"name": "r²SCAN", "program": "dft", "known_error": "Its classing of a given order agreed with a second analysis for all 137 antiferromagnets in our tests, so it is as sure as the calculated order and structure."}, "notes": ["The values leave out spin–orbit coupling.", "The remaining notes are on the crystal's structure and ground state.", "r²SCAN can give a metal moments that are too large, or that the real one lacks, and can choose the wrong order."], "caution": "The crystal's structure or ground state is in some doubt; see the notes after the results.", "values": {"is_altermagnet": false, "largest_spin_moment_within_a_sphere_μB": 4.38}, "structure": {"cell": {"a": 4.102, "c": 12.254}, "sites": [["Mn", "2g", 0, 0, 0.3329], ["Ag", "1a", 0, 0, 0], ["Au", "1c", 0.5, 0.5, 0], ["Au", "2e", 0, 0.5, 0.5], ["Au", "2h", 0.5, 0.5, 0.335], ["Au", "4i", 0, 0.5, 0.1706]], "relaxed_in": "r²SCAN", "starting_structure": "a calculated one from the Alexandria database"}, "ground_state": {"method": "r²SCAN", "program": "dft", "energy_above_hull_meV_per_atom": 26, "magnetic_order": "antiferromagnetic"}, "notes_on_the_results": {"notes": ["In the calculated order, spins are opposed in 2/5 of the Mn–Mn pairs at 4.10 Å and in 3/4 at 5.80 Å. The real crystal's pattern can be another.", "It isn't an altermagnet, since a translation takes one spin's atoms to the other's, which makes the two spins' bands the same at every k-point. None of the orders that were searched is one.", "The remaining notes are on the crystal's structure and ground state.", "In its magnetic order, a distortion strains the crystal by up to 0.4%, which is averaged out in the structure that is given."]}}